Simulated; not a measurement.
{"series": "Capture at the levels of Al_Hf–La_Zr in Hf₀.₅Zr₀.₅O₂ in hafnia's polar orthorhombic form, with Hf and Zr in alternate (001) planes", "what_changes": "the charge", "about": "These values are gathered from the members' own records, and the series may have further members that aren't given here. A pair of members is compared in the methods that have both. The methods disagree on it if two put it in opposite orders, each by more than any stated margin, and it's otherwise too close to tell if one is within that margin. Signs are counted likewise. A percentage is null where the mean size is within the margin. Agreement between methods doesn't show that they're right.", "quantities": [{"quantity": "the level above the valence band, in eV", "methods_and_checks": ["DFT, in supercells of 120 to 224 sites, with the screened hybrid HSE06, r²SCAN with 1/ε∞ of exact exchange (DD-r²SCAN), the middle-range hybrid HISS and plain r²SCAN. Each has its own band edges and its own curves, along the line between the two charges' minima. A small v is a vacancy. HSE06's levels passed their lab check, missing 55 measured ones, mostly in Si, Ge and GaN, by 0.13 eV on average (10% of the gap), while HISS's and r²SCAN's failed it. HSE06's differences within a host missed by 0.14 eV, nearly their own mean size, its only three in oxides were about 0.4 eV too shallow, and no gate oxide or silicon nitride was checked."], "members": [{"member": "(+1/0)", "note": "Its own record has further notes. The search for starts, in HSE06 or r²SCAN, met a state well under its own lowest Al_Hf–La_Zr(+1), at this charge or another, in which the host had rearranged further or another defect had formed. That state wasn't taken as a start.", "HSE06": 0.92, "DD-r²SCAN": 1.3, "r²SCAN": 0.27}, {"member": "(0/-1)", "note": "-1 is never the stable charge. Its own record has further notes.", "HSE06": 1.81, "DD-r²SCAN": 2.03, "HISS": 2.45, "r²SCAN": 0.79}, {"member": "(-1/-2)", "note": "-1 is never the stable charge. Its own record has further notes.", "HSE06": 1.33, "DD-r²SCAN": 1.71, "HISS": 1.78, "r²SCAN": 0.71}]}, {"quantity": "the mean of the two charges' relaxation energies, in eV", "methods_and_checks": ["DFT, in supercells of 120 to 224 sites, with the screened hybrid HSE06, r²SCAN with 1/ε∞ of exact exchange (DD-r²SCAN), the middle-range hybrid HISS and plain r²SCAN. Each has its own band edges and its own curves, along the line between the two charges' minima. A small v is a vacancy. These missed their lab check: 20 in HSE06, mostly in GaN, were too large by 0.17 eV on average (53% of their mean), as an offset and not a factor, though changes within a host were good to 28%."], "members": [{"member": "(+1/0)", "note": "Its own record has further notes. HSE06's, DD-r²SCAN's, HISS's and r²SCAN's rest on an extended curve.", "HSE06": 1.46, "DD-r²SCAN": 1.51, "HISS": 1.65, "r²SCAN": 1.2}, {"member": "(0/-1)", "note": "-1 is never the stable charge. Its own record has further notes. HSE06's, DD-r²SCAN's, HISS's and r²SCAN's rest on an extended curve. In r²SCAN the relaxation energy of Al_Hf–La_Zr(0) is from a calculated point that the curves leave out, where the carrier has partly spread.", "HSE06": 3.26, "DD-r²SCAN": 3.32, "HISS": 3.8}, {"member": "(-1/-2)", "note": "-1 is never the stable charge. Its own record has further notes. HSE06's, DD-r²SCAN's, HISS's and r²SCAN's rest on an extended curve.", "HSE06": 1.45, "DD-r²SCAN": 1.52, "HISS": 1.68, "r²SCAN": 1.16}]}, {"quantity": "the classical barrier to capturing an electron, in eV, where the level is in the gap and the curves give one under 2.5", "methods_and_checks": ["DFT, in supercells of 120 to 224 sites, with the screened hybrid HSE06, r²SCAN with 1/ε∞ of exact exchange (DD-r²SCAN), the middle-range hybrid HISS and plain r²SCAN. Each has its own band edges and its own curves, along the line between the two charges' minima. A small v is a vacancy. These missed their lab check: half of 16 in HSE06 were 0.12 to 2.3 eV where the measured activation energy is under 0.09, so a high one doesn't show that the real capture is slow."], "members": [{"member": "(+1/0)", "note": "Its own record has further notes."}, {"member": "(0/-1)", "note": "-1 is never the stable charge. Its own record has further notes. HSE06's and HISS's rest on an extended curve.", "HSE06": 0.01, "HISS": 0.02}, {"member": "(-1/-2)", "note": "-1 is never the stable charge. Its own record has further notes."}]}, {"quantity": "the classical barrier to capturing a hole, in eV, where the level is in the gap and the curves give one under 2.5", "methods_and_checks": ["DFT, in supercells of 120 to 224 sites, with the screened hybrid HSE06, r²SCAN with 1/ε∞ of exact exchange (DD-r²SCAN), the middle-range hybrid HISS and plain r²SCAN. Each has its own band edges and its own curves, along the line between the two charges' minima. A small v is a vacancy. These missed their lab check: half of 16 in HSE06 were 0.12 to 2.3 eV where the measured activation energy is under 0.09, so a high one doesn't show that the real capture is slow."], "members": [{"member": "(+1/0)", "note": "Its own record has further notes. HSE06's, DD-r²SCAN's, HISS's and r²SCAN's rest on an extended curve.", "HSE06": 0.03, "DD-r²SCAN": 0.0, "HISS": 0.01}, {"member": "(0/-1)", "note": "-1 is never the stable charge. Its own record has further notes.", "DD-r²SCAN": 0.05, "HISS": 0.07}, {"member": "(-1/-2)", "note": "-1 is never the stable charge. Its own record has further notes. HSE06's, DD-r²SCAN's, HISS's and r²SCAN's rest on an extended curve.", "HSE06": 0.0, "DD-r²SCAN": 0.03, "HISS": 0.02, "r²SCAN": 0.02}]}]}